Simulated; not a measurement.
{"formula": "Sm3InN", "space_group": "Pm-3m", "property": "phonon spectrum", "method": {"name": "harmonic phonons by finite displacements in r²SCAN", "program": "Our DFT code for the forces and phonopy 4.13 for the interpolation, with our own scripts for the force constants and sums", "known_error": "In our tests on crystals that r²SCAN makes metals without moments, the entropy at 298 K was typically 2% from the measured one and at worst 13% too low (13 crystals), the highest optical frequency at Γ, without any longitudinal shift, typically 4% and at worst 14% (14), and the zone's boundary wasn't tested."}, "notes": ["The force constants are from frozen waves at 6 distinct wavevectors, on a superlattice that is at least 17 Å across.", "The electrons are smeared by 0.15 eV, which weakens any anomaly that comes from the Fermi surface.", "The sums over the modes are given whether or not the crystal survives to each temperature, and leave out anharmonicity, thermal expansion and the electrons' part.", "The sums also lack the part of the 4f electrons that are held in the core.", "The k-points can move a metal's low modes far: in our tests a denser mesh raised one by half in one metal, and made a large imaginary one real in another.", "An instability that the Fermi surface causes between the calculated wavevectors could be missed, as could a weak one to a uniform strain.", "The Debye temperature is that of a Debye spectrum with the same mean frequency, and can lie far from the usual one, which rests on the sound waves.", "The dispersion's lines are in the reciprocal axes of the conventional cell, and run from Γ up to the wave that doubles the primitive cell. A point with * is interpolated, which is least sure for the lowest branches, and can make a real mode imaginary.", "Our tests of these vibrations against measurement had no crystal with a partly filled 4f shell in the core.", "The remaining notes are on the crystal's structure and ground state.", "Sm is calculated as trivalent, with its 4f electrons held in the core, so their moment and levels are left out. Its PAW file is pslibrary's, regenerated with an added f projector that was set by agreement with VASP."], "structure": {"cell": {"a": 4.936}, "sites": [["Sm", "3c", 0, 0.5, 0.5], ["In", "1a", 0, 0, 0], ["N", "1b", 0.5, 0.5, 0.5]], "relaxed_in": "r²SCAN", "starting_structure": "a measured one from the Crystallography Open Database"}, "values": {"has_imaginary_modes": false, "highest_frequency_cm-1": 434, "optical_frequencies_at_gamma_cm-1": [98, 98, 98, 102, 102, 102, 153, 153, 153, 375, 375, 375], "frequencies_at_zone_boundary_cm-1": {"M": [43, 81, 81, 90, 90, 99, 109, 110, 110, 111, 121, 170, 332, 416, 416], "R": [46, 46, 46, 95, 95, 95, 117, 117, 126, 126, 126, 199, 408, 408, 408], "X": [72, 72, 79, 79, 79, 98, 103, 110, 110, 140, 140, 141, 345, 345, 434]}, "dispersion_cm-1": {"(ζ, 0, 0)": {"ζ = 0": [0, 0, 0, 98, 98, 98, 102, 102, 102, 153, 153, 153, 375, 375, 375], "ζ = 1/8*": [22, 22, 38, 98, 98, 99, 100, 101, 101, 151, 151, 152, 369, 369, 382], "ζ = 1/4*": [43, 43, 67, 91, 94, 94, 104, 104, 105, 147, 147, 148, 357, 357, 402], "ζ = 3/8*": [61, 61, 83, 87, 87, 87, 107, 108, 108, 142, 142, 144, 348, 348, 424], "ζ = 1/2": [72, 72, 79, 79, 79, 98, 103, 110, 110, 140, 140, 141, 345, 345, 434]}, "(ζ, ζ, 0)": {"ζ = 0": [0, 0, 0, 98, 98, 98, 102, 102, 102, 153, 153, 153, 375, 375, 375], "ζ = 1/8*": [31, 32, 51, 96, 97, 99, 100, 100, 104, 147, 150, 154, 364, 376, 377], "ζ = 1/4": [52, 59, 82, 85, 91, 96, 101, 104, 112, 134, 140, 157, 345, 387, 389], "ζ = 3/8*": [51, 77, 80, 82, 92, 101, 105, 107, 112, 120, 128, 165, 335, 406, 407], "ζ = 1/2": [43, 81, 81, 90, 90, 99, 109, 110, 110, 111, 121, 170, 332, 416, 416]}, "(ζ, ζ, ζ)": {"ζ = 0": [0, 0, 0, 98, 98, 98, 102, 102, 102, 153, 153, 153, 375, 375, 375], "ζ = 1/8*": [38, 38, 62, 94, 96, 96, 102, 103, 103, 146, 146, 155, 371, 371, 372], "ζ = 1/4*": [60, 60, 76, 89, 89, 101, 106, 110, 110, 131, 131, 167, 379, 379, 380], "ζ = 3/8*": [54, 54, 55, 92, 92, 99, 117, 117, 120, 123, 123, 188, 399, 399, 399], "ζ = 1/2": [46, 46, 46, 95, 95, 95, 117, 117, 126, 126, 126, 199, 408, 408, 408]}}, "density_of_states": {"bin_width_cm-1": 25, "percent_of_modes": [0, 3, 13, 21, 27, 9, 5, 1, 0, 0, 0, 0, 0, 3, 6, 5, 6, 0]}, "mean_frequency_cm-1": 158, "mean_frequency_by_element_cm-1": {"Sm": 104, "In": 97, "N": 378}, "debye_temperature_of_the_mean_frequency_K": 302, "widest_gap_cm-1": 133, "branch_groups": [{"branches": 12, "range_cm-1": [0, 199], "kinetic_energy_percent": {"Sm": 75, "In": 25}}, {"branches": 3, "range_cm-1": [332, 434], "kinetic_energy_percent": {"N": 98}}], "zero_point_energy_meV_per_atom": 29.3, "vibrational_free_energy_meV_per_atom": {"50 K": 28, "100 K": 23, "200 K": -1, "298 K": -35, "600 K": -183, "1000 K": -438}, "vibrational_entropy_J_per_K_mol_atoms": {"50 K": 5.6, "100 K": 15.3, "200 K": 29.0, "298 K": 38.0, "600 K": 54.8, "1000 K": 67.4}, "isochoric_heat_capacity_J_per_K_mol_atoms": {"50 K": 10.5, "100 K": 17.2, "200 K": 21.8, "298 K": 23.3, "600 K": 24.5, "1000 K": 24.8}, "isochoric_specific_heat_at_298_K_J_per_g_K": 0.201, "mean_on_site_force_constant_N_per_m": {"Sm": 110, "In": 66, "N": 119}, "rms_displacement_along_one_axis_at_298_K_Å": {"Sm": 0.083, "In": 0.088, "N": 0.076}, "rms_displacement_along_one_axis_at_0_K_Å": {"Sm": 0.035, "In": 0.04, "N": 0.058}}, "ground_state": {"method": "r²SCAN", "program": "our DFT code", "energy_above_hull_meV_per_atom": 0, "magnetic_order_without_4f_moments": "none"}, "notes_on_the_results": {"notes": ["The zone's boundary is listed only where a wave doubles the cell. The softest mode there has 100% of its kinetic energy on Sm. Sm moves furthest."]}, "run_times": {"this_property": ["Our DFT code, r²SCAN single point (5 atoms, 864 k-points): 14 s on 4 vCPUs (Intel Xeon).", "Our DFT code, r²SCAN single point, 15 runs: from 27 s (5 atoms, 864 k-points) to 3.5 min (20 atoms, 216 k-points) on 16 vCPUs, summing to 20 min.", "phonopy, phonon spectrum and thermal properties from given force constants (5 atoms): 2 s on 4 vCPUs (AMD EPYC).", "phonopy, phonon density of states from given force constants (5 atoms): 2 s on 4 vCPUs (AMD EPYC).", "phonopy, phonon dispersion from given force constants (5 atoms): 1 s on 4 vCPUs (AMD EPYC).", "Together these used 5.4 vCPU-hours."]}}